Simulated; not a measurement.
{"formula": "BaCO3", "space_group": "Pmmn", "property": "point defect", "of": {"defect": "Cl on O's site", "site": ["O", "4e", 0.25, 0.5486, 0.6342]}, "method": {"name": "HSE06 supercell at one k-point, with the atoms held where r²SCAN left them after a search in PBEsol, and corrected for its size", "program": "VASP 6.6.1, with our DFT code for the band gap and the permittivities, and pydefect 0.10.1 for the correction"}, "notes": ["A charge more negative than −1 would be unusual for this defect, and isn't counted. Its last electrons may be trapped on the host's atoms beside it.", "Only the nearest neighbours are listed, so longer bonds may be left out.", "The remaining notes are on the crystal's structure and ground state.", "The gap in r²SCAN is typically 20 to 30% too narrow, by our tests."], "caution": "Some of these results are doubtful; see the notes after them.", "values": {"host_band_gap_eV": 6.47, "stable_charges": [1, 0, -1], "further_charges_may_be_stable": true, "transition_levels": [{"charges": "+1/0", "above_valence_band_eV": 3.64, "below_conduction_band_eV": 2.83}, {"charges": "0/-1", "above_valence_band_eV": 3.84, "below_conduction_band_eV": 2.63}]}, "structure": {"origin_choice": 2, "cell": {"a": 5.188, "b": 5.539, "c": 4.627}, "sites": [["Ba", "2a", 0.25, 0.25, 0.1226], ["C", "2b", 0.25, 0.75, 0.4952], ["O", "2b", 0.25, 0.75, 0.216], ["O", "4e", 0.25, 0.5486, 0.6342]], "relaxed_in": "r²SCAN", "starting_structure": "a calculated one from the Materials Cloud three-dimensional crystals database, as copied in the data set Massive Atomic Diversity"}, "ground_state": {"method": "r²SCAN", "program": "our DFT code", "energy_above_hull_meV_per_atom": 47, "magnetic_order": "none"}, "notes_on_the_results": {"notes": ["Charges from +1 to −3 were calculated, in a supercell of 80 atoms whose images lie 10.8 Å apart. There, at one mean-value k-point, away from Γ, VASP relaxed 18 defect structures with PBEsol, and then, with r²SCAN, the best at each charge that the defect held. A relaxation stops, often at its first step in the second functional, once it is predicted to gain under 4 meV more in the first or 8 meV in the second, and that gain is counted. One that runs out of steps may have up to 50 meV left. The size correction (after Kumagai and Oba) uses a static permittivity of 10.7 to 15.8 by axis. Of two sites it is on the one that is lowest at a charge of +1, by 0.01 eV in PBEsol. Its other charges were started only there, and on another site its levels may differ.", "VASP then ran HSE06 on five of the defect's structures and on the perfect cell, with the atoms held. Those are the states that were stable in r²SCAN or might become so, and the hybrid hasn't tested any other charge. The valence-band top is the perfect cell's highest level, moved by r²SCAN's step from its k-point to the true top, and the gap of 6.5 eV is HSE06's by our DFT code.", "The study in r²SCAN has these doubts. At a charge of −3, but for the move of the conduction-band bottom to HSE06's, electrons are bound hardly more deeply than in the perfect crystal, if at all, and may lie on the host. So that charge isn't counted. Whether a charge more negative than −1 is stable isn't known, since that turns on an energy that this method can't give. The hybrid ran only on its structures, so a level beside a charge of −3 isn't settled here either.", "As the Fermi level rises through the gap, the defect's charge seems to go from +1 to 0, then −1, then −3. (+1/0) lies 3.64 eV above the valence-band top and 2.83 eV below the conduction-band bottom. (0/−1) lies 3.84 eV above the valence-band top and 2.63 eV below the conduction-band bottom. (−1/−3) isn't settled, and came out 5.75 eV above the valence-band top and 0.72 eV below the conduction-band bottom. It takes more than one electron at once, but there the charge −2 lies 0.04 eV higher, so near that a negative U isn't shown.", "Counting from the valence-band top, the study from r²SCAN's energies, in the same gap, has (+1/0) at 3.53 eV; (0/−1) at 3.89 eV; (−1/−3) at 5.66 eV. Not all of that study's levels are settled.", "At a charge of +1, it has 1 C at 1.84 Å, where O had 1 C at 1.29 Å. At a charge of 0, with one unpaired electron and 49% of the atoms' spin on one C, it has 3 C at 2.29 to 3.20 Å and 4 Ba at 2.83 to 3.29 Å, where O had 3 C at 1.29 to 3.13 Å and 4 Ba at 2.80 to 3.04 Å, and lies 0.4 Å off the site. At a charge of −1, it has 2 C at 2.48 to 2.93 Å, 4 Ba at 2.76 to 3.22 Å and 6 O at 2.90 to 3.02 Å, where O had 1 C at 1.29 Å, 5 O at 2.23 to 3.15 Å and 4 Ba at 2.80 to 3.04 Å, and lies 0.6 Å off the site, and one C atom has moved 0.8 Å away from the defect's site. At a charge of −3, it has 3 C at 2.57 to 3.06 Å, 4 Ba at 2.82 to 3.12 Å and 8 O at 2.93 to 3.12 Å, where O had 3 C at 1.29 to 3.13 Å, 7 O at 2.23 to 3.15 Å and 4 Ba at 2.80 to 3.04 Å, and lies 0.6 Å off the site, and one C atom has moved 0.9 Å away from the defect's site.", "The charge 0 is stable by only 0.10 eV, which is within this method's error, so it may not be stable at all. HSE06 often makes so wide a gap too narrow, by a few tenths of an eV or, in the widest, by over 2 eV, so levels may lie further from one edge or both than is given, and one just inside the true gap may be missed.", "The remaining notes are on the crystal's structure and ground state.", "The crystal lies 47 meV per atom above another structure of this formula, a measured one (COD 9013804) in space group Pnma."], "on_the_method": {"known_error": "Twenty donors' levels were 0.13 eV from measured ones on average, but the eight deeper than 0.1 eV were 0.3 off and the worst 1.2."}}, "run_times": {"this_property": ["Our DFT code, r²SCAN single point (10 atoms, 72 k-points): 6 s on 4 vCPUs (AMD EPYC).", "Our DFT code, HSE06 single point with band energies (10 atoms, 36 k-points, bands at 4 k-points): 25 s on 16 vCPUs (AMD EPYC).", "Our DFT code, r²SCAN single point with band energies (10 atoms, 192 k-points, bands at 4 k-points): 10 s on 4 vCPUs (AMD EPYC).", "Our DFT code, r²SCAN DFPT Γ-point phonons, permittivity and Born charges with their ground state (10 atoms, 72 k-points, further k-points of its own for the field's response): 20 s on 16 vCPUs (AMD EPYC).", "pydefect, finite-size charge corrections, 25 runs: 2 to 5 s each on 4 vCPUs, summing to 70 s.", "Its runs, timed or not, include those on the perfect crystal, and the semilocal search for the defect's structures."]}}